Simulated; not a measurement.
{"formula": "Na2UO2(BO3)", "space_group": "Cmcm", "property": "band gap", "method": {"name": "HSE06, without phonons or spin–orbit coupling", "program": "dft", "known_error": "We have no test on such magnets, and in our tests on four magnetic dioxides of actinides HSE06 missed the measured gap by 0.3 eV on average."}, "notes": ["Spin–orbit coupling, which is left out, splits a partly filled f shell, and may change this gap markedly.", "Coordinates of k are in the reciprocal axes of the conventional cell.", "The remaining notes are on the crystal's structure and ground state.", "The ground state's moments on uranium are the spins alone, without the orbital moments that spin–orbit coupling brings. The real moments on uranium, and their order, may be quite different, or they may vanish.", "r²SCAN+U can choose the wrong magnetic order, or give one to a crystal that really has none."], "structure": {"cell": {"a": 9.941, "b": 6.626, "c": 6.972}, "sites": [["Na", "8e", 0.1873, 0, 0], ["U", "4c", 0, 0.356, 0.25], ["B", "4c", 0, 0.802, 0.25], ["O", "4c", 0, 0.0074, 0.25], ["O", "8f", 0, 0.3075, 0.5826], ["O", "8g", 0.1924, 0.3424, 0.25]], "relaxed_in": "r²SCAN+U (U = 1 eV on uranium)", "starting_structure": "a calculated one from the Open Quantum Materials Database"}, "values": {"band_gap_eV": 3.56, "gap_type": "direct", "valence_top_at": "zone-boundary point k = (1, 0, 0)", "conduction_bottom_at": "zone-boundary point k = (1, 0, 0)", "least_direct_gap_eV": 3.56, "band_gap_with_spin_orbit_eV": null, "sizes_of_the_largest_moments_within_atomic_spheres_μB": {"U": 0.78}}, "ground_state": {"method": "r²SCAN+U", "program": "dft", "energy_above_hull_meV_per_atom": 0, "band_gap_eV": 2.11, "band_gap_with_spin_orbit_eV": 1.88, "magnetic_order": "antiferromagnetic"}, "notes_on_the_results": {"notes": ["The valence bands are as high at the zone-boundary point k = (0.5, 0.5, 0), to within 0.01 eV.", "HSE06 with spin–orbit coupling isn't set up here for magnets. The change that the coupling makes in r²SCAN+U would leave a gap of 3.33 eV, but what it does to this partly filled shell there needn't hold in HSE06."]}, "run_times": {"this_property": ["HSE06 single point with band energies, 2 runs (18 atoms, 45 k-points, bands at 6 k-points, spin-polarised): 3.2 to 4.1 min each on 16 vCPUs (AMD EPYC).", "PBEsol+U single point, 2 runs (18 atoms, 3×3×3 k-mesh, spin-polarised): 17 to 18 s each on 4 vCPUs (AMD EPYC).", "PBEsol+U search for the lowest filling of the orbitals (18 atoms, 3×3×3 k-mesh, spin-polarised, light settings): 49 s on 4 vCPUs (AMD EPYC).", "Together these used 2.0 vCPU-hours."]}}